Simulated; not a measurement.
{"formula": "Cd2SeS", "space_group": "P-4m2", "property": "point defect", "of": {"defect": "Li on Cd's site"}, "method": {"name": "r²SCAN+rVV10 supercell at one k-point, searched from several starting structures in PBEsol, corrected for its size, and set against HSE06's band edges", "program": "VASP 6.6.1, with our DFT code for the band edges and the permittivity, and pydefect 0.10.1 for the correction", "known_error": "Twenty-four acceptors' levels were 0.26 eV from measured ones on average, and mostly too deep; formation energies were 0.5 eV off for Schottky and Frenkel pairs, nearly all in halides, and a like calculation of neutral oxygen vacancies was 0.8 eV off."}, "notes": ["Charges from +1 to −1 were calculated, in a supercell of 48 atoms whose images lie 11.2 Å apart. There, at one mean-value k-point, away from Γ, VASP relaxed ten defect structures with PBEsol, and then, with r²SCAN+rVV10, the best at each charge that the defect held. A relaxation stops, often at its first step in the second functional, once it is predicted to gain under 4 meV more in the first or 8 meV in the second, and that gain is counted. One that runs out of steps may have up to 50 meV left. The size correction (after Kumagai and Oba) uses a static permittivity of 9.4.", "Only the nearest neighbours are listed, so longer bonds may be left out.", "The remaining notes are on the crystal's structure and ground state.", "The gap in r²SCAN+rVV10 is typically 20 to 30% too narrow, by our tests."], "values": {"host_band_gap_eV": 1.76, "stable_charges": [0, -1], "transition_levels": [{"charges": "0/-1", "above_valence_band_eV": 0.09, "below_conduction_band_eV": 1.67, "kind": "shallow acceptor"}], "formation_energy_with_fermi_level_at_valence_band_top_eV": {"+1": 1.3, "0": 1.26, "-1": 1.34}, "formation_energy_with_fermi_level_in_mid_gap_eV": 0.46, "growth_for_these_energies": {"favours_the_defect": "most", "chemical_potentials_from_elements_at_0_K_eV": {"Li": -2.21, "Cd": -1.45}, "in_equilibrium_with": ["the phases into which the crystal would decompose, in its place", "elemental Se", "solid CdS from the Materials Project", "solid CdSe from the Materials Project", "solid Li₂S from the Materials Project"]}}, "structure": {"cell": {"a": 4.226, "c": 5.973}, "sites": [["Cd", "2g", 0, 0.5, 0.2621], ["Se", "1a", 0, 0, 0], ["S", "1c", 0.5, 0.5, 0.5]], "relaxed_in": "r²SCAN+rVV10", "starting_structure": "a calculated one from the Open Quantum Materials Database"}, "ground_state": {"method": "r²SCAN+rVV10", "program": "our DFT code", "energy_above_hull_meV_per_atom": 7, "magnetic_order": "none"}, "notes_on_the_results": {"notes": ["Aligned by the mean electrostatic potential, HSE06's valence-band top lies 0.31 eV below r²SCAN+rVV10's, and its conduction-band bottom 0.25 eV above r²SCAN+rVV10's, whose gap is 1.20 eV with the supercell's settings. Unless it is said below, a deep level stays put while those edges move, so its depth changes by that edge's shift.", "The level (0/−1) is shallow: no deeper state of its hole was found by a search that began in PBEsol, and a hydrogen-like model with a calculated band mass of 0.58 free-electron masses binds it by roughly 0.089 eV. No positive state was found to be stable in the gap (though +1 misses by only 0.04 eV).", "At a charge of −1, it has 2 S at 2.45 Å and 2 Se at 2.53 Å, where Cd had 2 S at 2.55 Å and 2 Se at 2.63 Å.", "At a charge of +1 it or the atoms near it can rearrange, but the best such structure that was found misses being stable by 0.04 eV where it comes nearest: it has 2 S at 2.38 to 2.42 Å and 2 Se at 2.41 Å, where Cd had 2 S at 2.55 Å and 2 Se at 2.63 Å, and lies 0.4 Å off the site, and 2 S atoms have moved 1.1 Å off their sites, and two S have formed a bond of 2.11 Å.", "These energies put the crystal 7 meV per atom above its competing phases of other formulas, which is within the functional's error, so it is taken as level with them, which narrows the chemical potentials' range or fixes them.", "With the Fermi level less than 0.42 eV below the conduction-band bottom its energy is below zero, so it would form until it had pushed the Fermi level back."]}, "run_times": {"this_property": ["Our DFT code, r²SCAN single point, 2 runs (4 atoms): 4 s (96 k-points) and 8 s (392 k-points) on 4 vCPUs (AMD EPYC).", "Our DFT code, r²SCAN single point with band energies, 2 runs (4 atoms, 96 k-points): 6 s (bands at 3 k-points) and 7 s (bands at 78 k-points) on 4 vCPUs (AMD EPYC).", "Our DFT code, HSE06 single point with band energies (4 atoms, 245 k-points, bands at 1 k-point): 75 s on 16 vCPUs (Intel Xeon).", "Our DFT code, r²SCAN single point with band energies (4 atoms, 245 k-points, bands at 4 k-points): 10 s on 4 vCPUs (Intel Xeon).", "Our DFT code, r²SCAN DFPT Γ-point phonons, permittivity and Born charges with their ground state (4 atoms, 216 k-points, 1,000-point k-mesh for the density and further k-points of its own for the field's response): 3.3 min on 4 vCPUs (Intel Xeon).", "pydefect, finite-size charge corrections, 9 runs: 2 s each on 4 vCPUs, summing to 18 s.", "Its runs, timed or not, include those on the perfect crystal, and any on an element, but not those behind its hull of competing phases."]}}